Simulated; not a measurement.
{"formula": "La7BiBr12", "space_group": "R-3m", "property": "optical response and colour of a metal", "method": {"name": "r²SCAN+rVV10", "program": "dft", "known_error": "In our tests on 21 metals, its reflectance near 633 nm missed the measured one by 4 percentage points in the median, but by 19 to 28 in copper, TiN and AuAl₂, and in an earlier test by 38 in VN."}, "notes": ["The spectrum is that of independent particles, without local fields or spin–orbit coupling. The free electrons' damping isn't calculated, but taken as 0.1 eV. The transitions between bands are smeared by 0.1 eV, and their lifetimes, which would smooth peaks and dips, are left out.", "A reflectance is a flat surface's at normal incidence, and the colour is that of its mirror reflection in daylight. They and ε are means over polarisations. The film is free-standing and has that mean ε, and the sunlight is AM1.5G. The sphere is far smaller than the wavelength, and a value for a range is a mean over photon energy. The dip is the lowest clear local minimum from 390 to 750 nm, and its place is only rough.", "r²SCAN+rVV10 misplaces the f levels of La, so the transitions from or to them are unreliable.", "The lowest plasmon is taken as the first energy at which ε₁ rises through zero with an ε₂ under 2, or under 5 if that zero is sharp. The strongest peak of energy loss can lie far higher. Over 8 eV ε₁ often grazes zero, so the plasmon can be many eV wide, and another zero could have counted. Its energy hasn't been tested against measurement."], "structure": {"cell": {"a": 15.663, "c": 8.506}, "sites": [["La", "3a", 0, 0, 0], ["La", "18h", 0.1036, 0.8964, 0.2545], ["Bi", "3b", 0, 0, 0.5], ["Br", "18g", 0.2652, 0, 0.5], ["Br", "18h", 0.1072, 0.8928, 0.8823]], "relaxed_in": "r²SCAN+rVV10", "starting_structure": "a guess, made by putting other elements into a known structure and scaling its cell"}, "values": {"unscreened_plasma_energy_of_free_electrons_eV": 1.95, "polarisation_of_plasmon_and_onset": "none, as they are those of the mean ε", "lowest_plasmon_eV": 15.47, "interband_onset_eV": null, "reflectance_percent": {"450 nm": 27, "550 nm": 15, "633 nm": 14, "650 nm": 15}, "permittivity_at_633_nm": {"ε1": 2.8, "ε2": 2.6}, "dip_in_reflectance": {"wavelength_nm": 610, "reflectance_percent": 13}, "interband_ε2": {"0.5 eV": 9.8, "0.75 eV": 8.5, "1 eV": 10, "1.25 eV": 5.3, "1.5 eV": 3.2, "2 eV": 2.4, "3 eV": 4.0, "5 eV": 2.3}, "colour_CIELAB": {"L*": 47, "a*": 1, "b*": -18, "C*": 18}, "sunlight_absorbed_by_an_opaque_piece_percent": 74, "daylight_through_a_10_nm_film_percent": 76, "width_of_hyperbolic_range_eV": 0.0, "absorption_of_a_small_sphere_in_water_um2_per_um3": {"400 to 700 nm": 13, "700 to 1350 nm": 14}, "mean_interband_ε2_from_800_to_2500_nm": 7.3}, "ground_state": {"method": "r²SCAN+rVV10", "program": "dft", "energy_above_hull_meV_per_atom": 75, "magnetic_order": "none"}, "notes_on_the_results": {"notes": ["The free electrons' plasma energy is 1.95 eV (2.0 across c and 1.9 along c). The mean ε₁ first rises through zero at 0.75 eV, but with an ε₂ of 9.3 that is too damped to count as a plasmon. The lowest zero that is sharp, or has little loss, is the plasmon at 15.47 eV.", "Up to 8 eV, the mean ε₂ of the transitions between bands has local peaks of 6.0 at 2.8 eV, 4.3 at 3.7 eV and 6.8 at 7.0 eV. It is already over 1 at 0.3 eV, the lowest energy that is looked at, so no onset is given. A clear window, in which it stays under 1 just above the plasmon, is looked for only where the plasmon lies under 5 eV.", "Between 0.5 and 5 eV, a small sphere of it in water absorbs with its most prominent peak at 4.52 eV, where its cross-section for each volume is 28 μm² per μm³ and ε is 2.8 + 3.2i for the polarisation that absorbs most. The sphere's plasmon needs ε₁ near −3.5 and a small ε₂.", "From 0.61 eV to 0.87 eV, ε₁ is negative for one polarisation and positive for another, and that is the widest of several such stretches. But to count as hyperbolic it has to be larger in size than ε₂ in both, and no such range is 0.05 eV wide. Within that stretch it comes nearest at 0.72 eV, where ε is −2.7 + 8.5i across c and 3.3 + 11i along c.", "The remaining notes are on the crystal's structure and ground state.", "The crystal's relaxation began in space group R-3 with 20 atoms in the primitive cell, and ended within 0.03 Å of the higher symmetry of space group R-3m."]}, "run_times": {"this_property": ["r²SCAN+rVV10 single point with independent-particle optics (20 atoms, 5×5×5 k-mesh, 335 bands, k·p interpolation between the k-points): 1.7 min on 16 vCPUs (Intel Xeon)."]}}